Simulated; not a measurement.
{"formula": "Zn8TeSe7", "space_group": "F-43m", "property": "point defect", "of": {"defect": "Li on Zn's site", "site": ["Zn", "16e", 0.6247, 0.6247, 0.6247]}, "method": {"name": "r²SCAN supercell at one k-point, searched from several starting structures in PBEsol, corrected for its size, and set against HSE06's band edges, with the energies of the states that are stable or nearly so from a larger supercell of 128 atoms", "program": "VASP 6.6.1, with our DFT code for the band edges and the permittivity, and pydefect 0.10.1 for the correction", "known_error": "Twenty-four acceptors' levels were 0.26 eV from measured ones on average, and mostly too deep; formation energies were 0.5 eV off for Schottky and Frenkel pairs, nearly all in halides, and a like calculation of neutral oxygen vacancies was 0.8 eV off; those tests had no larger supercell, with which 21 acceptors' error fell from 0.22 to 0.16 eV."}, "notes": ["Only the nearest neighbours are listed, so longer bonds may be left out. An element's sites are numbered in the order in which the structure lists them.", "The remaining notes are on the crystal's structure and ground state.", "The gap in r²SCAN is typically 20 to 30% too narrow, by our tests.", "With spin–orbit coupling a gap in r²SCAN is usually too narrow, so it needn't be nearer the real one than the gap without."], "values": {"host_band_gap_eV": 2.12, "stable_charges": [0, -1], "transition_levels": [{"charges": "0/-1", "above_valence_band_eV": 0.1, "below_conduction_band_eV": 2.02, "kind": "shallow acceptor"}], "formation_energy_with_fermi_level_at_valence_band_top_eV": {"+1": 1.74, "0": 1.05, "-1": 1.15}, "formation_energy_with_fermi_level_in_mid_gap_eV": 0.08, "growth_for_these_energies": {"favours_the_defect": "most", "chemical_potentials_from_elements_at_0_K_eV": {"Li": -1.86, "Zn": -1.14}, "in_equilibrium_with": ["the phases into which the crystal would decompose, in its place", "elemental Te", "solid ZnSe from the Materials Project", "solid Li₂Se from the Materials Project"]}}, "structure": {"cell": {"a": 11.449}, "sites": [["Zn", "16e", 0.1299, 0.1299, 0.1299], ["Zn", "16e", 0.6247, 0.6247, 0.6247], ["Te", "4a", 0, 0, 0], ["Se", "4b", 0.5, 0.5, 0.5], ["Se", "24g", 0.5005, 0.25, 0.25]], "relaxed_in": "r²SCAN", "starting_structure": "an ordered model of a disordered alloy, made by putting other elements into a structure from the Materials Project or the Crystallography Open Database and relaxing it with the learned potential PET-OMat"}, "ground_state": {"method": "r²SCAN", "program": "our DFT code", "energy_above_hull_meV_per_atom": 13, "magnetic_order": "none"}, "notes_on_the_results": {"notes": ["Charges from +1 to −1 were calculated, in a supercell of 64 atoms whose images lie 11.4 Å apart. There, at one mean-value k-point, away from Γ, VASP relaxed 19 defect structures with PBEsol, and then, with r²SCAN, the best at each charge that the defect held. A relaxation stops, often at its first step in the second functional, once it is predicted to gain under 4 meV more in the first or 8 meV in the second, and that gain is counted. One that runs out of steps may have up to 50 meV left. The size correction (after Kumagai and Oba) uses a static permittivity of 9.7. Each of two sites of Zn had its own search through the charges. The numbers here are for the site Zn2, on which the defect costs least in r²SCAN, to within 0.05 eV, at a charge of −1.", "Aligned by the mean electrostatic potential, HSE06's valence-band top lies 0.31 eV below r²SCAN's, and its conduction-band bottom 0.22 eV above r²SCAN's, whose gap is 1.60 eV with the supercell's settings. These values leave out spin–orbit coupling, which narrows the ground state's gap by 0.16 eV. Unless it is said below, a deep level stays put while those edges move, so its depth changes by that edge's shift.", "With r²SCAN, VASP also relaxed the states that are stable or nearly so in a larger supercell, of 128 atoms whose images lie 16.2 Å apart, and corrected them likewise. That changed their energies by 0.00 eV at −1. The results include those changes, while the structures and any other state's energy are the first cell's. Counting from the valence-band top, the first cell alone gave (0/−1) shallow, about 0.1 eV from the valence-band top by a hydrogen-like model.", "The level (0/−1) is shallow: no deeper state of its hole was found by a search that began in PBEsol, and a hydrogen-like model with a calculated band mass of 0.69 free-electron masses binds it by roughly 0.1 eV. No positive state was found to be stable in the gap (though the crossing (+1/−1) lies only 0.30 eV inside the valence band).", "At a charge of −1, it has 4 Se at 2.51 Å, where Zn had 4 Se at 2.48 Å.", "At a charge of +1 it or the atoms near it can rearrange, but the best such structure that was found misses being stable by 0.69 eV where it comes nearest: it has 4 Se at 2.41 to 2.59 Å, where Zn had 4 Se at 2.48 Å, and lies 0.5 Å off the site, and 2 Se atoms have moved 0.8 to 1.0 Å off their sites.", "These energies put the crystal 13 meV per atom above its competing phases of other formulas, which is within the functional's error, so it is taken as level with them, which narrows the chemical potentials' range or fixes them.", "The levels on the other site are only for information, and are from r²SCAN's energies in the first supercell, counted from HSE06's valence-band top. On Zn1 it costs 0.20 eV more in mid-gap, and has (0/−1) shallow, about 0.1 eV from the valence-band top by a hydrogen-like model.", "With the Fermi level less than 0.98 eV below the conduction-band bottom its energy is below zero, so it would form until it had pushed the Fermi level back."]}, "run_times": {"this_property": ["Our DFT code, r²SCAN single point (16 atoms, 3×3×3 k-mesh): 9 s on 4 vCPUs (Intel Xeon 6975P-C).", "Our DFT code, HSE06 single point with band energies (16 atoms, 3×3×3 k-mesh, bands at 1 k-point): 46 s on 16 vCPUs (AMD EPYC).", "Our DFT code, r²SCAN single point with band energies (16 atoms, 4×4×4 k-mesh, bands at 4 k-points): 11 s on 4 vCPUs (AMD EPYC).", "Our DFT code, r²SCAN DFPT Γ-point phonons, permittivity and Born charges with their ground state (16 atoms, 4×4×4 k-mesh, 4×4×4 k-mesh for the density and further k-points of its own for the field's response): 81 s on 16 vCPUs (AMD EPYC).", "pydefect, finite-size charge corrections, 18 runs: 2 to 3 s each on 4 vCPUs (AMD EPYC), summing to 37 s.", "Its runs, timed or not, include those on the perfect crystal, and any on an element, but not those behind its hull of competing phases."]}}